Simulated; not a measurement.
{"formula": "MgZnO2", "space_group": "Pmc2_1", "property": "a dopant's or impurity's charge states, levels and formation energy", "of": {"defect": "Li on Mg's site"}, "series": ["Guests on Mg's site in MgZnO2 (Pmc2_1)", "Li on Mg's site in different crystals"], "results": {"r²SCAN": {"method": {"name": "r²SCAN supercell at one k-point, searched from several starting structures in PBEsol, corrected for its size, and set against HSE06's band edges, with the energies of the states that are stable or nearly so from a larger supercell of 160 atoms", "program": "VASP 6.6.1 for the supercells and the alignment of the band edges, and our DFT code for the host's permittivities, gap in HSE06 and competing phases, with our own scripts for the search, the relaxations and the size correction", "known_error": "As it's run here, 23 levels of single acceptors were 0.20 eV from measured ones on average, or 48% of their mean depth, and mostly too deep. It gave no value for 1 more, which may be the harder ones. The tests of the method as it's run here weren't blind: the calculation, and our rules for which values count, were refined after results on those cases had been seen, though nothing was fitted to them. With earlier builds and no larger supercell, a blind test missed our pass mark on 15 acceptors, whose depths were 0.20 eV from measured ones on average (75% of the mean depth), and mostly too large. Localised holes have come out as much as 0.8 eV too deep, which for Zn in Ga₂O₃ was 108% of the measured depth. Formation energies were checked only for 8 interstitial 3d metals in Si, and were 0.43 eV (16%) from measured ones on average, and mostly too low.", "formation_energies": "They are VASP's, all lowered by 0.03 eV, which is our DFT code's difference from it on single points at a charge of −1, each with its own elements. That is because VASP's PAW files here are lighter."}, "values": {"host_band_gap_in_HSE06_eV": 3.87, "stable_charges": [0, -1], "further_charges_may_be_stable": true, "transition_levels": [{"charges": "0/-1", "rests_on": "the carrier's orbital in the distorted cell without it, which avoids self-interaction", "above_valence_band_eV": 1.21, "below_conduction_band_eV": 2.66, "kind": "hole localised at the defect"}], "formation_energy_with_fermi_level_at_valence_band_top_eV": {"+1": 1.61, "0": 1.39, "-1": 2.6}, "formation_energy_with_fermi_level_in_mid_gap_eV": 0.67, "growth_for_these_energies": {"favours_the_defect": "most", "chemical_potentials_from_elements_at_0_K_eV": {"Li": -2.48, "Mg": -4.85}, "in_equilibrium_with": ["the phases into which the crystal would decompose, in its place", "O₂ gas at 1000 K and 1 bar", "solid ZnO from the Materials Project", "solid Li₁₀Zn₄O₉ from the Materials Project", "solid MgO from the Materials Project"]}, "unpaired_electrons": {"0": 1, "-1": 0}, "capture_of_a_carrier": {"charge_before": 0, "captures": "electron", "zero_phonon_line_eV": 2.66, "relaxation_energy_eV": 0.83, "mean_phonon_energy_meV": 54, "huang_rhys_factor": 15.2, "classical_barrier_to_nonradiative_capture_eV": 1.01, "emission_peak_if_radiative_eV": 1.83, "emission_width_at_300_K_eV": 0.56}}, "bader_charges": {"method": "Bader's partition of r²SCAN's density in our DFT code, on VASP's structures and spins, in units of e. They are usually much smaller than formal charges.", "by_the_cell's_charge": {"−1": {"guest": 0.89, "atom_that_it_replaces": 1.74, "nearest_neighbours": [{"element": "O", "count": 4, "mean_charge": -1.45, "in_the_perfect_crystal": -1.5}]}}}, "second_code": {"method": "Our DFT code repeated the stable states in r²SCAN as single points on VASP's structures and spins, with its own PAW files and its own energies of the elements. It then searched each for a lower electronic state, with the spin free and the atoms held. The structures, the band edges, any change in a larger supercell and any hydrogen-like estimate are taken from the first calculation, so those aren't checked. For a localised carrier only the closed shell at its structure was repeated, since its energy is taken from that.", "levels_above_valence_band": {"(0/−1)": {"VASP_eV": 1.21, "dft_eV": 1.22, "difference_as_percent_of_the_gap": 0.2}}, "formation_energy_from_the_elements_in_mid_gap": {"VASP_eV": 3.07, "dft_eV": 3.04, "difference_as_percent": -1.1}, "search_by_charge": {"−1": "It found no state more than 0.05 eV lower."}}}, "HSE06": {"method": {"name": "HSE06 supercell at one k-point, with the atoms relaxed from where r²SCAN left them after a search in PBEsol, and corrected for its size, with r²SCAN's changes of energy in a larger supercell of 160 atoms", "program": "Our DFT code, after the semilocal runs in VASP 6.6.1, with our own scripts for the search, the relaxations and the size correction", "known_error": "As it's run here, 22 levels of single acceptors were 0.12 eV from measured ones on average, or 29% of their mean depth. It gave no value for 2 more, which may be the harder ones. The tests of the method as it's run here weren't blind: the calculation, and our rules for which values count, were refined after results on those cases had been seen, though nothing was fitted to them. It usually binds a localised hole less deeply than the study in r²SCAN does."}, "values": {"host_band_gap_eV": 3.87, "stable_charges": [1, 0, -1], "further_charges_may_be_stable": true, "transition_levels": [{"charges": "+1/0", "above_valence_band_eV": 0.5, "below_conduction_band_eV": 3.36}, {"charges": "0/-1", "above_valence_band_eV": 0.78, "below_conduction_band_eV": 3.08}]}}, "DD-RSH-CAM": {"method": {"name": "DD-RSH-CAM supercell at one k-point, with the atoms relaxed from where r²SCAN left them after a search in PBEsol, and from its own state with a further hole, and corrected for its size, with r²SCAN's changes of energy in a larger supercell of 160 atoms", "program": "Our DFT code, after the semilocal runs in VASP 6.6.1, with our own scripts for the search, the relaxations and the size correction", "known_error": "As it's run here, 20 levels of single acceptors were 0.53 eV from measured ones on average, or 122% of their mean depth, and mostly too deep. We count that as a miss. It gave no value for 4 more, which may be the harder ones. The tests of the method as it's run here weren't blind: the calculation, and our rules for which values count, were refined after results on those cases had been seen, though nothing was fitted to them. Localised holes have come out over 1 eV too deep, which for Li in MgO is over 150% of the measured depth."}, "values": {"host_band_gap_eV": 5.73, "stable_charges": [1, 0, -1], "further_charges_may_be_stable": true, "transition_levels": [{"charges": "+1/0", "above_valence_band_eV": 1.58, "below_conduction_band_eV": 4.15}, {"charges": "0/-1", "above_valence_band_eV": 2.42, "below_conduction_band_eV": 3.31}]}}}, "formation_energy_from_the_elements_in_mid_gap": {"about": "The guest comes from its element at 0 K, and any atom that it replaces returns to its own, so no compound limits their chemical potentials. The Fermi level is in the middle of HSE06's gap, and each method has its own lowest charge there. The elements have r²SCAN's structures and magnetic orders in each method, but for weak moments and moves worth under 0.05 eV, and any change that r²SCAN found in a larger supercell is added in each, unless the notes on HSE06 say otherwise. Unless it's noted otherwise, the r²SCAN and rev-vdW-DF2 values are VASP's, shifted by our DFT code's difference from it on single points in r²SCAN. The HSE06 value comes from the same code and supercells as its levels, with no dispersion forces. The rev-vdW-DF2 value comes from single points in VASP on r²SCAN's structures and spins, at each charge within 0.5 eV of the lowest in r²SCAN. HSE06's and rev-vdW-DF2's formation energies haven't been checked against measurements.", "r²SCAN": {"program": "VASP, shifted towards our DFT code", "charge": -1, "energy_eV": 3.04}, "HSE06": {"program": "our DFT code", "charge": -1, "energy_eV": 2.98, "by_charge_with_fermi_level_at_valence_band_top_eV": {"+1": 3.62, "0": 4.12, "−1": 4.91}}, "rev-vdW-DF2": {"program": "VASP, shifted towards our DFT code", "charge": -1, "energy_eV": 2.86}, "agreement": {"on_the_sign": "they agree", "spread_eV": 0.18, "spread_as_percent_of_the_mean_size": 6}}, "explaining_quantities": {"about": "These are for the first supercell, and the charges that came out stable, except those whose energy is only an estimate. Each functional relaxes from the last one's structure, and stops once it's predicted to gain under 8 meV more (16 in r²SCAN, after its first step), so distances may be a few hundredths of an Å off its own minimum, or still the last one's. One k-point can split bonds that should be equal, by as much as 6% for a soft centre in a narrow gap, and so a splitting of that size doesn't show a real distortion. A guest's move off its site may be false too. Orbitals are Kohn–Sham ones at the supercell's one k-point, which misses the band edges, and count from that functional's own valence-band top with no correction for the cell's charge, so they aren't transition levels. The nearest atoms needn't all be bonded.", "host_band_edges_on_r²SCAN's_structure_with_the_mean_potentials_aligned": {"r²SCAN": {"valence_band_top_eV": 0.0, "conduction_band_bottom_eV": 2.66}, "HSE06": {"valence_band_top_eV": -0.92, "conduction_band_bottom_eV": 2.95}}, "host_static_permittivity_in_r²SCAN_principal_values": [6.5, 6.9, 7.7], "r²SCAN": {"moments_and_shares": "within VASP's atomic spheres", "nearest_atoms_of_the_replaced_atom_Å": {"O": [1.96, 1.96, 1.97, 1.97]}, "by_charge": {"0": {"nearest_atoms_Å": {"O": [1.89, 1.89, 1.92, 2.4]}, "guest_off_its_site_Å": 0.22, "largest_move_of_a_host_atom_Å": 0.21, "percent_of_the_trapped_carrier_on_the_guest": 1}, "-1": {"no_atom_moved_in_this_functional": true, "nearest_atoms_Å": {"O": [1.96, 1.96, 2.0, 2.0]}, "guest_off_its_site_Å": 0.02, "largest_move_of_a_host_atom_Å": 0.07, "the_cell's_moment_μB": 0, "highest_filled_orbital": {"eV": 0.15, "percent_on_the_guest": 0}, "lowest_empty_orbital": {"eV": 3.63, "percent_on_the_guest": 0}}}}, "HSE06": {"moments_and_shares": "Hirshfeld's and Voronoi's, in our DFT code", "nearest_atoms_of_the_replaced_atom_Å": {"O": [1.96, 1.96, 1.97, 1.98]}, "by_charge": {"+1": {"nearest_atoms_Å": {"O": [1.85, 1.89, 1.91, 1.93]}, "guest_off_its_site_Å": 0.33, "largest_move_of_a_host_atom_Å": 0.92, "the_cell's_moment_μB": 0, "highest_filled_orbital": {"eV": 0.06, "percent_on_the_guest": 1}, "lowest_empty_orbital": {"eV": 4.33, "percent_on_the_guest": 1}}, "0": {"nearest_atoms_Å": {"O": [1.89, 1.89, 1.92, 2.44]}, "guest_off_its_site_Å": 0.26, "largest_move_of_a_host_atom_Å": 0.2, "the_cell's_moment_μB": 1, "moment_on_the_guest_μB": 0.01, "highest_filled_orbital": {"eV": 0.06, "percent_on_the_guest": 1}, "lowest_empty_orbital": {"eV": 1.24, "percent_on_the_guest": 2}}, "-1": {"nearest_atoms_Å": {"O": [1.98, 1.97, 2.0, 2.01]}, "guest_off_its_site_Å": 0.02, "largest_move_of_a_host_atom_Å": 0.06, "the_cell's_moment_μB": 0, "highest_filled_orbital": {"eV": 0.17, "percent_on_the_guest": 1}, "lowest_empty_orbital": {"eV": 4.87, "percent_on_the_guest": 1}}}}, "DD-RSH-CAM": {"moments_and_shares": "Hirshfeld's and Voronoi's, in our DFT code", "nearest_atoms_of_the_replaced_atom_Å": {"O": [1.96, 1.96, 1.96, 1.97]}, "by_charge": {"+1": {"nearest_atoms_Å": {"O": [1.87, 1.9, 1.91, 1.92]}, "guest_off_its_site_Å": 0.3, "largest_move_of_a_host_atom_Å": 0.96, "the_cell's_moment_μB": 0, "highest_filled_orbital": {"eV": 0.09, "percent_on_the_guest": 2}, "lowest_empty_orbital": {"eV": 6.28, "percent_on_the_guest": 1}}, "0": {"nearest_atoms_Å": {"O": [1.9, 1.9, 1.92, 2.62]}, "guest_off_its_site_Å": 0.38, "largest_move_of_a_host_atom_Å": 0.27, "the_cell's_moment_μB": 1, "moment_on_the_guest_μB": 0.01, "highest_filled_orbital": {"eV": 0.03, "percent_on_the_guest": 1}, "lowest_empty_orbital": {"eV": 4.46, "percent_on_the_guest": 3}}, "-1": {"nearest_atoms_Å": {"O": [1.99, 1.99, 2.01, 2.02]}, "guest_off_its_site_Å": 0.02, "largest_move_of_a_host_atom_Å": 0.06, "the_cell's_moment_μB": 0, "highest_filled_orbital": {"eV": 0.2, "percent_on_the_guest": 1}, "lowest_empty_orbital": {"eV": 6.77, "percent_on_the_guest": 1}}}}}, "structure": {"host": {"relaxed_in": "r²SCAN", "relaxed_by": "our DFT code", "cell": {"a": 3.265, "b": 5.614, "c": 5.153}, "sites": [["Mg", "2a", 0, 0.1706, 0], ["Zn", "2b", 0.5, 0.333, 0.5002], ["O", "2a", 0, 0.1638, 0.6163], ["O", "2b", 0.5, 0.3324, 0.1146]], "starting_structure": "an ordered model of a disordered alloy, made by putting other elements into a structure from the Materials Project or the Crystallography Open Database and relaxing it with the learned potential PET-OMat"}, "defect_in_r²SCAN": {"supercell_vectors_Å": [[-6.529, 5.614, 5.153], [-6.529, 5.614, -5.153], [-6.529, -5.614, 5.153]], "the_16_nearest_atoms_from_the_guest_by_charge_Å": {"0": [["O", 1.63, 0.89, 0.34], ["O", -1.63, 0.89, 0.33], ["O", 0.0, -1.89, 0.33], ["O", 0.0, -0.03, -2.4], ["Zn", 1.61, 0.88, 2.3], ["Zn", -1.61, 0.88, 2.3], ["O", 0.0, -0.07, 2.96], ["Mg", 0.0, -1.92, 2.29], ["Zn", 1.62, 2.75, -0.21], ["Zn", -1.62, 2.75, -0.21], ["Mg", 3.24, -0.03, -0.22], ["Mg", -3.25, -0.02, -0.22], ["Zn", 1.62, -2.83, -0.22], ["Zn", -1.63, -2.83, -0.22], ["Zn", 1.69, 0.93, -2.8], ["Zn", -1.69, 0.93, -2.8]], "-1": [["O", 1.63, 0.9, 0.61], ["O", -1.63, 0.9, 0.61], ["O", 0.0, -1.9, 0.62], ["O", 0.0, -0.05, -2.0], ["Zn", 1.61, 0.89, -2.52], ["Zn", -1.61, 0.89, -2.52], ["Zn", -1.6, 0.89, 2.56], ["Zn", 1.6, 0.89, 2.56], ["Mg", 0.0, -1.92, -2.51], ["Zn", 1.61, 2.74, 0.02], ["Zn", -1.61, 2.74, 0.02], ["Mg", 0.0, -1.89, 2.56], ["Mg", 3.23, -0.01, 0.01], ["Mg", -3.23, -0.01, 0.02], ["Zn", 1.61, -2.81, 0.02], ["Zn", -1.61, -2.81, 0.02]]}}}, "notes": {"on all the methods": ["Charges from +1 to −1 were calculated, in a supercell of 64 atoms whose images lie 10.0 Å apart. There, at one mean-value k-point, away from Γ, VASP relaxed 34 defect structures with PBEsol, and then, with r²SCAN, the best at each charge that the defect held. A relaxation stops, often at its first step in the second functional, once it is predicted to gain under 4 meV more in the first or 8 meV in the second (16 after its first step), and that gain is counted. One that runs out of steps may have up to 50 meV left. The size correction (after Kumagai and Oba) uses a static permittivity of 6.5 to 7.7 by axis. Of the structures in PBEsol, 16 began from random distortions, at charges of +1 and −1, and twelve of these came to no usable end. Where PBEsol left other forms near the best there, the lowest few were relaxed in r²SCAN too. Last, two in PBEsol began from the best structure of a nearby charge. That stage found no clearly lower state that is counted.", "Only the nearest neighbours are listed, so longer bonds may be left out.", "Every value leaves out spin–orbit coupling, which in r²SCAN hardly changes the host's gap.", "The host was relaxed with its symmetry kept. On a coarser k-mesh that both codes took, VASP's gap with the supercell's PAW files differs from our DFT code's in HSE06 by −0.040 eV (−1.0%), and in DD-RSH-CAM by −0.059 eV (−1.0%). The conduction-band bottom is set by our DFT code's gap, so depths below it from VASP's cells would change by as much against VASP's own.", "DD-RSH-CAM's share of exact exchange comes from the electronic permittivity in r²SCAN, and wasn't made self-consistent. Fitted to the screening in the random-phase approximation on r²SCAN's bands, its inverse range is 1.39 Å⁻¹.", "The search can still miss a lower structure. In 91 settled defects of a random sample, twelve further random starting structures at each charge that they held lowered the least energy at some Fermi level by over 0.1 eV in 11, in r²SCAN's first supercell. The median of those falls was 0.4 eV (17% of the gap), and the largest 1.9 eV. Counting unstable charges too, 27 of 424 states fell by over 0.1 eV. This record's values include no such further random structures.", "To scale any error here, 0.1 eV is 2.6% of this crystal's gap in HSE06. The tests and other runs of ours that the methods' notes cite mostly used earlier builds of the programs."], "on r²SCAN": ["Aligned by the mean electrostatic potential, HSE06's valence-band top lies 0.92 eV below r²SCAN's, and its conduction-band bottom 0.29 eV above r²SCAN's, whose gap is 2.66 eV with the supercell's settings. Unless it is said below, a deep level stays put while those edges move, so its depth changes by that edge's shift.", "With r²SCAN, VASP also relaxed the states that are stable or nearly so in a larger supercell, of 160 atoms whose images lie 13.1 Å apart, and corrected them likewise. That changed their energies by −0.02 eV at +1, +0.02 eV at 0 with the hole trapped and −0.01 eV at −1. The results include those changes, while the structures and the relaxation that follows a capture are the first cell's. Any other charge takes the change of the nearest one that was repeated without a trapped carrier. Counting from the valence-band top, the first cell alone gave (0/−1) at 1.24 eV.", "At the level (0/−1) the hole is localised on a single O (one with 1 Li, 1 Mg and 2 Zn neighbours). Its energy is taken from the orbital that it empties, in the distorted cell with that orbital filled, since r²SCAN would spread it out, and moves with the valence-band top from r²SCAN to HSE06. It isn't known whether the defect can turn positive, since no starting structure put a second hole into the first one's distortion.", "At a charge of −1, it has 4 O at 1.96 to 2.00 Å, where Mg had 4 O at 1.97 Å. At a charge of 0 the defect has the localised hole. 65% of its orbital is on one O. The O moves 0.20 Å relative to those neighbours.", "At a charge of +1 it or the atoms near it can rearrange, but the best such structure that was found misses being stable by 0.22 eV where it comes nearest: it has 4 O at 1.85 to 1.93 Å, where Mg had 4 O at 1.97 Å, and lies 0.3 Å off the site, and 2 O atoms have moved 0.9 Å off their sites, and two O have formed a bond of 1.52 Å.", "These energies put the crystal 51 meV per atom above its competing phases of other formulas, so it is taken as level with them, which narrows the chemical potentials' range or fixes them.", "At a charge of 0 the defect can capture an electron from the conduction-band bottom, which frees 2.66 eV. The atoms then move, by 1.7 amu^½ Å in mass-weighted distance, and give 0.83 eV to phonons, so the emission peaks at 1.83 eV. Of that relaxation, 0.31 eV is the correction for the cell's size, mostly for the ions' polarisation beyond it. The motion and its forces are only those within the cell. By the forces that set off that motion, the phonons' mean energy is 54 meV, and so the Huang–Rhys factor is 15. That makes the band 0.50 eV wide at half its height in the cold, and 0.56 eV at 300 K. The two states' parabolas cross 1.0 eV up, which is the classical barrier to capture without light. Any error in HSE06's gap passes into these energies. Stiff modes rule the phonons' mean energy, so the Huang–Rhys factor is a lower bound. In our tests of an earlier version of this method in GaN, emission peaks were 0.15 to 0.9 eV too low, or 4 to 26% of its gap.", "O₂ is taken as no richer than at 1000 K and 1 bar, and all else is at 0 K. With the Fermi level less than 1.26 eV below the conduction-band bottom its energy is below zero, so it would form until it had pushed the Fermi level back. No growth is in equilibrium with so unstable a crystal. ", "HSE06 often makes so wide a gap too narrow, by a few tenths of an eV or, in the widest, by over 2 eV, so levels may lie further from one edge or both than is given, and one just inside the true gap may be missed. The edges' error also passes into the formation energies of charged states, and of those with a shallow or localised carrier.", "The chemical potentials rest on energies at 0 K in r²SCAN, by our DFT code, of the elements, the host and any competing phases, each relaxed within its symmetry and searched for lower magnetic states in small cells. Those phases were picked from lists of known and predicted crystals by earlier calculations and learned potentials' estimates, so one may have been missed. Unmeasured cells that seem to be only the host with a little of the guest weren't counted."], "on HSE06": ["Our DFT code then relaxed the perfect cell and four of the defect's structures in HSE06, on the same lattice. The perfect cell's atoms moved by up to 0.01 Å, which gained 0.00 eV, and the defect's structures were given the same moves beforehand. The valence-band top and the gap of 3.87 eV are HSE06's by our DFT code for the crystal's own cell, whose atoms were relaxed likewise, but on a k-mesh and with its symmetry kept. That hardly changed the gap.", "At each structure's end our DFT code searched for a lower electronic state, with the net spin free. The atoms were held in that search, so it can miss a state that is lower only once they have moved. For the states that count it found none more than 0.03 eV lower.", "With r²SCAN, VASP also relaxed the states that are stable or nearly so in a larger supercell, of 160 atoms whose images lie 13.1 Å apart, and corrected them likewise. That changed their energies by −0.02 eV at +1, +0.02 eV at 0 and −0.01 eV at −1. HSE06 wasn't run in that cell, and its energies at those charges are given the same changes. Any other charge takes the change of the nearest one that was repeated without a trapped carrier. Where its own hole is spread and not trapped, that state takes the change of the one without it.", "That study's energy at a charge of 0 isn't plain r²SCAN's, whose self-interaction tends to spread a carrier. The trapped hole's energy is taken from its orbital, as calculated in the same structure without that carrier.", "At a charge of −1, it has 4 O at 1.97 to 2.01 Å, where Mg had 4 O at 1.97 Å. At a charge of 0, with one unpaired electron and 73% of the atoms' spin on one O, it has 3 O at 1.90 Å, where Mg had 4 O at 1.97 Å (of which 1 O is now 2.44 Å away), and lies 0.3 Å off the site. At a charge of +1, it has 4 O at 1.85 to 1.93 Å, where Mg had 4 O at 1.97 Å, and lies 0.3 Å off the site, and 2 O atoms have moved 0.9 Å off their sites, and two O have formed a bond of 1.50 Å.", "The defect's own relaxation in HSE06 gained 0.03 eV at +1, 0.03 eV at 0 and 0.00 eV at −1. Methods can differ by half an eV or more on such a carrier, even on one structure.", "Of that relaxation, 0.30 eV is the correction for the cell's size, mostly for the ions' polarisation beyond it. The motion and its forces are only those within the cell. By the forces that set off that motion, the phonons' mean energy is 53 meV, and so the Huang–Rhys factor is 18. That makes the band 0.53 eV wide at half its height in the cold, and 0.60 eV at 300 K. The two states' parabolas cross 1.2 eV up, which is the classical barrier to capture without light. Any error in HSE06's gap passes into these energies. Stiff modes rule the phonons' mean energy, so the Huang–Rhys factor is a lower bound. This hybrid's light, as it's calculated here, wasn't checked against measurement.", "No starting structure put a second hole into the first one's distortion, so a state with two may lie lower than any here, which would deepen its level or add one.", "HSE06 often makes so wide a gap too narrow, by a few tenths of an eV or, in the widest, by over 2 eV, so levels may lie further from one edge or both than is given, and one just inside the true gap may be missed.", "The search can miss holes that are trapped on separate anions, and the hybrid was given a further start for them only where its notes say so, on one choice of atoms. So a state with several holes may lie lower than any here, by some tenths of an eV or more, which would move or add levels on the valence band's side.", "This Li has no valence electron left to give once the defect's charge is −1, so at +1 the further holes are on the host's atoms."], "on DD-RSH-CAM": ["Our DFT code then relaxed the perfect cell and five of the defect's structures in DD-RSH-CAM, on the same lattice. The perfect cell's atoms moved by up to 0.01 Å, which gained 0.01 eV, and the defect's structures were given the same moves beforehand. The valence-band top and the gap of 5.73 eV are DD-RSH-CAM's by our DFT code for the crystal's own cell, whose atoms were relaxed likewise, but on a k-mesh and with its symmetry kept. That widened the gap by 0.01 eV. DD-RSH-CAM's share of exact exchange falls from 100% at short range to 30% at long range, which is the inverse of the crystal's electronic permittivity, and is half way between at 0.3 Å.", "At each structure's end our DFT code searched for a lower electronic state, with the net spin free. The atoms were held in that search, so it can miss a state that is lower only once they have moved. For the states that count it found none more than 0.03 eV lower.", "At a charge of +1 the defect was also relaxed from this hybrid's state at a charge of 0, with a further hole put on another O nearby, which gave no clearly lower state with that hole trapped.", "With r²SCAN, VASP also relaxed the states that are stable or nearly so in a larger supercell, of 160 atoms whose images lie 13.1 Å apart, and corrected them likewise. That changed their energies by −0.02 eV at +1, +0.02 eV at 0 and −0.01 eV at −1. DD-RSH-CAM wasn't run in that cell, and its energies at those charges are given the same changes. Any other charge takes the change of the nearest one that was repeated without a trapped carrier. Where its own hole is spread and not trapped, that state takes the change of the one without it.", "That puts (0/−1) 2.66 eV below HSE06's conduction-band bottom. That study's energy at a charge of 0 isn't plain r²SCAN's, whose self-interaction tends to spread a carrier. The trapped hole's energy is taken from its orbital, as calculated in the same structure without that carrier.", "At a charge of −1, it has 4 O at 1.99 to 2.02 Å, where Mg had 4 O at 1.97 Å. At a charge of 0, with one unpaired electron and 88% of the atoms' spin on one O, it has 3 O at 1.91 Å, where Mg had 4 O at 1.97 Å (of which 1 O is now 2.62 Å away), and lies 0.4 Å off the site. At a charge of +1, it has 4 O at 1.87 to 1.92 Å, where Mg had 4 O at 1.97 Å, and lies 0.3 Å off the site, and 2 O atoms have moved 0.9 to 1.0 Å off their sites, and two O have formed a bond of 1.46 Å.", "The defect's own relaxation in DD-RSH-CAM gained 0.07 eV at +1, 0.16 eV at 0 and 0.02 eV at −1. Methods can differ by half an eV or more on such a carrier, even on one structure.", "Of that relaxation, 0.32 eV is the correction for the cell's size, mostly for the ions' polarisation beyond it. The motion and its forces are only those within the cell. By the forces that set off that motion, the phonons' mean energy is 50 meV, and so the Huang–Rhys factor is 27. That makes the band 0.62 eV wide at half its height in the cold, and 0.71 eV at 300 K. The two states' parabolas cross 0.69 eV up, which is the classical barrier to capture without light. Any error in DD-RSH-CAM's gap passes into these energies. Stiff modes rule the phonons' mean energy, so the Huang–Rhys factor is a lower bound. This hybrid's light, as it's calculated here, wasn't checked against measurement.", "In our tests on oxides of Zn, Cd or main-group metals, DD-RSH-CAM's gap was usually wider than the measured one, in nine of them by 0.7 eV on average. So this gap may be too wide, and levels may lie nearer one edge or both than is given.", "The search can miss holes that are trapped on separate anions, and the hybrid was given a further start for them only where its notes say so, on one choice of atoms. So a state with several holes may lie lower than any here, by some tenths of an eV or more, which would move or add levels on the valence band's side.", "This Li has no valence electron left to give once the defect's charge is −1, so at +1 the further holes are on the host's atoms."]}, "run_times": ["HSE06 single point, with a search for lower states, in our DFT code, 2 runs (64 atoms): 150 to 516 s each on 8 vCPUs (Intel Xeon).", "HSE06 relaxation, with a search for lower states, in our DFT code, 5 runs (64 atoms): 140 to 1,857 s each on 8 vCPUs (Intel Xeon).", "HSE06 band edges of the host in our DFT code (8 atoms): 12 s on 16 vCPUs (AMD EPYC).", "HSE06 relaxation of the host's own cell in our DFT code (8 atoms): 16 s on 8 vCPUs (AMD EPYC).", "HSE06 band edges of the host in our DFT code (8 atoms): 24 s on 8 vCPUs (AMD EPYC).", "DD-RSH-CAM single point, with a search for lower states, in our DFT code, 2 runs (64 atoms): 107 to 851 s each on 8 vCPUs (AMD EPYC, Intel Xeon).", "DD-RSH-CAM relaxation, with a search for lower states, in our DFT code, 6 runs (64 atoms): 447 to 4,344 s each on 8 vCPUs (Intel Xeon).", "DD-RSH-CAM band edges of the host in our DFT code (8 atoms): 14 s on 16 vCPUs (AMD EPYC).", "DD-RSH-CAM relaxation of the host's own cell in our DFT code (8 atoms): 81 s on 8 vCPUs (Intel Xeon).", "DD-RSH-CAM band edges of the host in our DFT code (8 atoms): 54 s on 8 vCPUs (Intel Xeon).", "HSE06 single point of a reference in our DFT code, 2 runs (1 to 2 atoms): 10 to 24 s each on 8 vCPUs (AMD EPYC).", "r²SCAN single point, with a search for lower states, in our DFT code, 3 runs (64 atoms): 30 to 40 s each on 8 vCPUs (AMD EPYC).", "r²SCAN single point of a reference in our DFT code, 2 runs (1 to 2 atoms): 3 to 4 s each on 8 vCPUs (AMD EPYC)."]}